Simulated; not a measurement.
{"formula": "Cs2CePmS4", "space_group": "P2/m", "property": "band gap", "method": {"name": "HSE06, without phonons or spin–orbit coupling", "program": "our DFT code", "known_error": "We have no test on such magnets, and in our tests on 44 magnetic insulators of 3d metals HSE06 missed the measured gap by 0.7 eV on average."}, "notes": ["Real 4f levels can lie within the gap, and absorb light below it.", "Coordinates of k are in the reciprocal axes of the conventional cell.", "The remaining notes are on the crystal's structure and ground state.", "Pm is calculated as trivalent, with its 4f electrons held in the core, so their moment and levels are left out. Its PAW file is pslibrary's, regenerated with an added f projector that was set by agreement with VASP.", "r²SCAN leaves the 4f electron of trivalent Ce at the Fermi level, which can make an insulator a metal. A partly filled 4f shell has several states in r²SCAN, and a calculation can end in one that is up to 0.1 eV per atom above the lowest.", "r²SCAN+rVV10 can choose the wrong magnetic order, or give one to a crystal that really has none."], "caution": "The crystal's structure or ground state is in some doubt; see the notes after the results.", "values": {"band_gap_eV": 2.74, "gap_type": "direct", "valence_top_at": "zone-boundary point k = (0.5, 0.5, −0.5)", "conduction_bottom_at": "zone-boundary point k = (0.5, 0.5, −0.5)", "least_direct_gap_eV": 2.74}, "structure": {"cell": {"a": 7.303, "b": 4.216, "c": 8.394, "beta": 106.84}, "sites": [["Cs", "1a", 0, 0, 0], ["Cs", "1e", 0.5, 0.5, 0], ["Ce", "1f", 0, 0.5, 0.5], ["Pm", "1g", 0.5, 0, 0.5], ["S", "2m", 0.2323, 0, 0.6878], ["S", "2n", 0.2737, 0.5, 0.3126]], "relaxed_in": "r²SCAN+rVV10", "starting_structure": "a calculated one from the Alexandria database"}, "ground_state": {"method": "r²SCAN+rVV10", "program": "our DFT code", "energy_above_hull_meV_per_atom": 3, "band_gap_eV": 0.55, "magnetic_order_without_the_4f_moments_of_Pm": "ferromagnetic", "kind_of_order_is_decided_in_this_method": false}, "notes_on_the_results": {"notes": ["Both edges belong to the majority spin.", "The remaining notes are on the crystal's structure and ground state.", "The magnetic order is undecided, since the lowest states are too close to rank with confidence.", "The gap depends on the order: in r²SCAN+rVV10 and on the same k-points, another state, with opposed spins and no net moment, has a gap that is 0.06 eV wider."]}, "run_times": {"this_property": ["Our DFT code, HSE06 single point with band energies (8 atoms, 45 k-points, bands at 7 k-points, spin-polarised): 4.2 min on 16 vCPUs (Intel Xeon)."]}}